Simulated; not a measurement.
{"material": "amorphous B₀.₉Si₀.₁O₁.₅₅ on Ge₇Sn", "family": "amorphous insulators on silicon, germanium and other cubic channels", "design": {"channel": "Ge7Sn", "host": "B", "guest": "Si", "share": 0.1, "nitrogen": 0}, "what": "one periodic stack of amorphous B₀.₉Si₀.₁O₁.₅₅ and Ge₇Sn(001), with two interfaces", "formula": "Sn12B58Ge76O115Si6", "method": "A stack is periodic, with two abrupt interfaces on Ge₇Sn(001), and has no native oxide, interlayer, hydrogen or fixed charge. The insulator has just enough extra anions to take the electrons of the faces' cut bonds. The channel is an unstrained, ordered cell of eight atoms, and not a random alloy. The insulator was melted and quenched between the faces by the learned potential PET-MAD, with every mass set to 25 u, under restraints that keep the channel whole, its back bonds free of anions, the anions apart and the film unpolarised. Then r²SCAN relaxed it for up to about eight steps at one k-point, with the channel's inner planes held, and lined up the two sides by the potentials at their atoms. The insulator's edges are medians over 6 cells of the glass alone, which PET-MAD quenched and r²SCAN relaxed. They are from PBE0 with 1/ε∞ of exact exchange, in one snapshot of PET-MAD's zero-point and 300 K vibrations. The channel's edges are HSE06's at r²SCAN's lattice, with the valence edge raised as spin–orbit coupling raises r²SCAN's. The code is our DFT code, but for the channel's lattice and spin–orbit shift and the glass's ε∞, which are VASP's.", "check_against_measurements": {"summary": "This method failed its check, against internal photoemission from one group on 12 channels and photoemission from seven groups on silicon. Between channels, a change in the insulator's conduction edge over the channel's valence edge was 0.68 eV off (root mean square), where 0.5 was allowed and predicting no change gives 0.70. A change of insulator was 0.69 eV off for electrons, against 0.64, and 0.87 for holes, against 0.92. Without silica, both were about twice as far off as predicting no change. Against internal photoemission, the conduction edges of insulators other than silica lay 0.5 eV too low on silicon, on average, and 0.5 eV too high on germanium. Barriers for holes were 0.7 eV too high on average, and Al₂O₃'s and HfO₂'s on silicon 0.9 to 2.3 eV too high. Nine of the alloy channels weren't compared, SiGe among them. The channel's gap, which the barrier for electrons subtracts, is unchecked, as are the density, the permittivity and the bonds.", "properties": {}}, "caveats": ["The potential feels no long-range field, and it sets where the ions near the interface end up, and so the interface's dipole. Melting eight pairs again in r²SCAN moved their mean barriers by up to 0.7 eV, and the standard errors leave that out.", "A stack has a gap if r²SCAN gives it over 0.3 eV at its one k-point. The others are averaged in, and the mean is unsound if they are the majority.", "By our own rule, a cell is partly crystallised if its cations' strongest Bragg peak is over half a perfect crystal's. Glassy ones have 0.15 to 0.4 of it, and some lie between.", "The hybrid's gaps of these glasses can miss those of real films by about 2 eV either way. Silica's is 9.9 eV against a measured 8.9 (Afanas'ev and Stesmans, 2000)."], "caution": "Some of these results are doubtful; see the notes after them.", "this_stack": {"electron_barrier_ev": 4.91, "hole_barrier_ev": 5.723, "r2scan_gap_at_one_k_point_ev": 0.211}, "mean_of_all_stacks": {"electron_barrier_ev": 4.95, "hole_barrier_ev": 5.682, "percent_with_a_gap": 90.0}, "partly_crystallised": false, "strongest_bragg_peak_of_the_cations": 0.146, "mean_atom_of_the_channel_faces": {"bonds_to_insulator_anions": 1.938, "bonds_to_insulator_cations": 0.0, "bonds_along_the_face": 0.125, "share_with_under_four_bonds": 0.062}, "largest_force_left_ev_angstrom": 0.669, "quench_ps": 13.8, "structure_from_learned_potential": {"lattice_angstrom": [[11.592, 0.0, 0.0], [0.0, 11.592, 0.0], [0.0, 0.0, 34.974]], "sites_fractional": [["Ge", 0.9996, 0.9718, 0.4103], ["Ge", 0.2345, 0.2533, 0.412], ["Ge", 0.012, 0.4924, 0.412], ["Ge", 0.1985, 0.7089, 0.4345], ["Ge", 0.4968, 0.9767, 0.42], ["Ge", 0.8639, 0.2737, 0.4459], ["Ge", 0.5283, 0.4656, 0.4184], ["Ge", 0.7776, 0.7771, 0.4177], ["Ge", 0.1269, 0.3751, 0.368], ["Sn", 0.3765, 0.1173, 0.3755], ["Ge", 0.1359, 0.8487, 0.3733], ["Sn", 0.3712, 0.6158, 0.3844], ["Ge", 0.6501, 0.3412, 0.3738], ["Sn", 0.8654, 0.146, 0.3809], ["Ge", 0.6244, 0.8671, 0.3762], ["Sn", 0.8681, 0.6183, 0.3735], ["Ge", 0.9987, 0.2518, 0.3315], ["Ge", 0.2437, 0.9899, 0.3325], ["Ge", 0.0, 0.7489, 0.331], ["Ge", 0.2534, 0.5016, 0.3316], ["Ge", 0.5039, 0.2506, 0.332], ["Ge", 0.7429, 0.0006, 0.3353], ["Ge", 0.4977, 0.7449, 0.3351], ["Ge", 0.7381, 0.4883, 0.3314], ["Ge", 0.125, 0.125, 0.2914], ["Ge", 0.375, 0.375, 0.2914], ["Ge", 0.125, 0.625, 0.2914], ["Ge", 0.375, 0.875, 0.2914], ["Ge", 0.625, 0.125, 0.2914], ["Ge", 0.875, 0.375, 0.2914], ["Ge", 0.625, 0.625, 0.2914], ["Ge", 0.875, 0.875, 0.2914], ["Ge", 0.0041, 0.9959, 0.2513], ["Ge", 0.2459, 0.2541, 0.2513], ["Ge", 0.0041, 0.4959, 0.2513], ["Ge", 0.2459, 0.7541, 0.2513], ["Ge", 0.5041, 0.9959, 0.2513], ["Ge", 0.7459, 0.2541, 0.2513], ["Ge", 0.5041, 0.4959, 0.2513], ["Ge", 0.7459, 0.7541, 0.2513], ["Ge", 0.125, 0.375, 0.2085], ["Sn", 0.375, 0.125, 0.2085], ["Ge", 0.125, 0.875, 0.2085], ["Sn", 0.375, 0.625, 0.2085], ["Ge", 0.625, 0.375, 0.2085], ["Sn", 0.875, 0.125, 0.2085], ["Ge", 0.625, 0.875, 0.2085], ["Sn", 0.875, 0.625, 0.2085], ["Ge", 0.0041, 0.2541, 0.1657], ["Ge", 0.2459, 0.9959, 0.1657], ["Ge", 0.0041, 0.7541, 0.1657], ["Ge", 0.2459, 0.4959, 0.1657], ["Ge", 0.5041, 0.2541, 0.1657], ["Ge", 0.7459, 0.9959, 0.1657], ["Ge", 0.5041, 0.7541, 0.1657], ["Ge", 0.7459, 0.4959, 0.1657], ["Ge", 0.125, 0.125, 0.1257], ["Ge", 0.375, 0.375, 0.1257], ["Ge", 0.125, 0.625, 0.1257], ["Ge", 0.375, 0.875, 0.1257], ["Ge", 0.625, 0.125, 0.1257], ["Ge", 0.875, 0.375, 0.1257], ["Ge", 0.625, 0.625, 0.1257], ["Ge", 0.875, 0.875, 0.1257], ["Ge", 0.0041, 0.9993, 0.086], ["Ge", 0.2549, 0.2421, 0.0881], ["Ge", 0.0057, 0.4991, 0.0831], ["Ge", 0.2439, 0.749, 0.0859], ["Ge", 0.5108, 0.9939, 0.0885], ["Ge", 0.7422, 0.2616, 0.0841], ["Ge", 0.4959, 0.5044, 0.0864], ["Ge", 0.7647, 0.7336, 0.0844], ["Ge", 0.1339, 0.3627, 0.0491], ["Sn", 0.3855, 0.1169, 0.0439], ["Ge", 0.1257, 0.8722, 0.0454], ["Sn", 0.3544, 0.6099, 0.0395], ["Ge", 0.6204, 0.3963, 0.0427], ["Sn", 0.8719, 0.128, 0.0433], ["Ge", 0.6315, 0.8644, 0.0525], ["Sn", 0.8731, 0.5949, 0.0279], ["Ge", 0.0092, 0.2607, 0.0038], ["Ge", 0.2845, 0.9541, 0.0051], ["Ge", 0.9951, 0.7776, 0.997], ["Ge", 0.292, 0.4127, 0.0038], ["Ge", 0.476, 0.2874, 0.0059], ["Ge", 0.7648, 0.9594, 0.0088], ["Ge", 0.4928, 0.7651, 0.0129], ["Ge", 0.639, 0.5469, 0.9857], ["O", 0.2748, 0.173, 0.737], ["O", 0.1384, 0.0051, 0.556], ["B", 0.6527, 0.8525, 0.5866], ["O", 0.5392, 0.7572, 0.8564], ["B", 0.1045, 0.789, 0.9198], ["B", 0.5752, 0.7599, 0.7135], ["O", 0.073, 0.6155, 0.8444], ["O", 0.609, 0.7597, 0.7514], ["B", 0.6763, 0.2818, 0.4979], ["O", 0.8732, 0.8694, 0.9897], ["B", 0.1372, 0.0126, 0.6592], ["O", 0.943, 0.4045, 0.447], ["O", 0.1638, 0.8674, 0.8988], ["B", 0.9571, 0.974, 0.8009], ["O", 0.5794, 0.4721, 0.9016], ["O", 0.458, 0.0516, 0.6892], ["O", 0.0911, 0.8615, 0.6004], ["B", 0.904, 0.2712, 0.7018], ["B", 0.252, 0.9238, 0.8816], ["B", 0.9055, 0.4293, 0.8788], ["B", 0.4909, 0.9529, 0.6095], ["B", 0.1534, 0.527, 0.6946], ["O", 0.4079, 0.8919, 0.4513], ["O", 0.5936, 0.542, 0.8259], ["O", 0.6897, 0.0132, 0.9684], ["B", 0.5703, 0.192, 0.929], ["B", 0.3892, 0.2707, 0.636], ["O", 0.8109, 0.7769, 0.7517], ["B", 0.3568, 0.528, 0.7216], ["O", 0.4314, 0.198, 0.4605], ["O", 0.0717, 0.6816, 0.9091], ["O", 0.1304, 0.1582, 0.4325], ["O", 0.2363, 0.0163, 0.962], ["O", 0.3866, 0.2541, 0.7871], ["Si", 0.9731, 0.3454, 0.6314], ["B", 0.7348, 0.7067, 0.5002], ["Si", 0.1833, 0.1565, 0.8919], ["B", 0.7543, 0.044, 0.784], ["B", 0.9484, 0.2288, 0.5205], ["O", 0.4818, 0.4, 0.4611], ["O", 0.1018, 0.312, 0.6175], ["B", 0.1433, 0.0556, 0.7886], ["B", 0.5044, 0.9665, 0.7114], ["B", 0.4233, 0.7997, 0.4746], ["O", 0.1709, 0.0887, 0.6863], ["O", 0.527, 0.9872, 0.8741], ["B", 0.4664, 0.2509, 0.8158], ["O", 0.9325, 0.2009, 0.7336], ["O", 0.7828, 0.2574, 0.7026], ["B", 0.5916, 0.377, 0.6448], ["B", 0.9236, 0.7826, 0.7641], ["O", 0.4235, 0.5338, 0.6898], ["B", 0.1004, 0.0902, 0.5328], ["B", 0.1155, 0.9749, 0.5927], ["O", 0.6833, 0.1594, 0.9222], ["O", 0.6889, 0.3328, 0.6283], ["B", 0.8806, 0.5304, 0.5915], ["O", 0.2382, 0.1166, 0.801], ["O", 0.7233, 0.3043, 0.4624], ["O", 0.8067, 0.474, 0.5672], ["O", 0.6302, 0.6523, 0.5047], ["O", 0.7167, 0.6379, 0.8789], ["O", 0.0483, 0.5558, 0.7087], ["B", 0.0233, 0.5935, 0.7448], ["O", 0.7153, 0.7227, 0.8084], ["B", 0.2047, 0.3226, 0.6008], ["B", 0.6609, 0.0577, 0.5914], ["O", 0.082, 0.819, 0.9576], ["O", 0.0243, 0.5204, 0.7757], ["O", 0.8151, 0.7086, 0.5287], ["B", 0.879, 0.95, 0.9004], ["O", 0.9637, 0.8643, 0.788], ["O", 0.2058, 0.3188, 0.5598], ["B", 0.036, 0.6082, 0.8813], ["O", 0.8403, 0.0333, 0.9218], ["O", 0.3093, 0.3383, 0.6172], ["B", 0.1165, 0.0875, 0.4637], ["B", 0.5334, 0.1519, 0.472], ["O", 0.6024, 0.4854, 0.6604], ["O", 0.492, 0.3148, 0.6469], ["O", 0.3954, 0.9605, 0.6319], ["O", 0.3941, 0.4122, 0.9134], ["B", 0.0668, 0.3201, 0.8487], ["O", 0.4941, 0.1733, 0.9005], ["O", 0.8751, 0.2593, 0.6157], ["O", 0.9158, 0.3335, 0.5352], ["O", 0.1582, 0.1139, 0.4993], ["O", 0.1709, 0.5183, 0.6559], ["O", 0.1265, 0.0524, 0.6222], ["O", 0.2552, 0.0428, 0.8791], ["O", 0.0008, 0.7069, 0.7498], ["B", 0.1926, 0.0956, 0.7244], ["B", 0.3261, 0.7355, 0.5353], ["O", 0.5389, 0.8518, 0.5978], ["B", 0.1448, 0.0918, 0.9615], ["B", 0.4057, 0.0589, 0.6546], ["O", 0.6626, 0.9816, 0.7972], ["O", 0.2412, 0.5067, 0.7196], ["B", 0.5529, 0.9613, 0.7831], ["O", 0.1067, 0.1374, 0.9952], ["B", 0.5362, 0.5601, 0.6812], ["Si", 0.6369, 0.6666, 0.8418], ["O", 0.7076, 0.7506, 0.5848], ["O", 0.3671, 0.3256, 0.5117], ["O", 0.5405, 0.2468, 0.9619], ["B", 0.3434, 0.537, 0.7913], ["Si", 0.1138, 0.5268, 0.8113], ["O", 0.0982, 0.1233, 0.9274], ["B", 0.4926, 0.4596, 0.927], ["O", 0.8799, 0.6475, 0.5901], ["O", 0.7558, 0.7629, 0.467], ["Si", 0.7112, 0.5202, 0.9038], ["O", 0.6199, 0.5681, 0.4427], ["O", 0.7232, 0.1552, 0.5926], ["O", 0.5481, 0.0565, 0.6032], ["O", 0.8773, 0.8896, 0.4223], ["O", 0.4724, 0.9087, 0.8053], ["B", 0.1085, 0.8217, 0.6368], ["O", 0.2366, 0.394, 0.9569], ["O", 0.3975, 0.8616, 0.9881], ["O", 0.5309, 0.8587, 0.6974], ["O", 0.9483, 0.4769, 0.6182], ["O", 0.0573, 0.9876, 0.4578], ["B", 0.2994, 0.3541, 0.9259], ["O", 0.4869, 0.1464, 0.8333], ["O", 0.2334, 0.5753, 0.7943], ["O", 0.9242, 0.1928, 0.4844], ["O", 0.5933, 0.2003, 0.5021], ["O", 0.3806, 0.8063, 0.5112], ["O", 0.2703, 0.628, 0.53], ["B", 0.7115, 0.7516, 0.7706], ["B", 0.3943, 0.3166, 0.4673], ["B", 0.5742, 0.638, 0.4701], ["O", 0.1169, 0.7083, 0.6449], ["O", 0.3409, 0.8608, 0.8663], ["O", 0.2877, 0.3408, 0.4485], ["O", 0.3017, 0.7537, 0.5741], ["B", 0.2431, 0.6492, 0.5686], ["O", 0.9633, 0.5231, 0.8932], ["B", 0.509, 0.4607, 0.8242], ["O", 0.3592, 0.1593, 0.642], ["B", 0.812, 0.1851, 0.7333], ["O", 0.5046, 0.4912, 0.9649], ["O", 0.9463, 0.3528, 0.9738], ["B", 0.8007, 0.7031, 0.5672], ["O", 0.742, 0.5408, 0.9488], ["O", 0.0994, 0.5905, 0.4382], ["O", 0.0581, 0.0254, 0.813], ["O", 0.5774, 0.0551, 0.4549], ["O", 0.5845, 0.6622, 0.6923], ["O", 0.4043, 0.5402, 0.7574], ["O", 0.2697, 0.2563, 0.9075], ["B", 0.3018, 0.1794, 0.7753], ["O", 0.7114, 0.9548, 0.5808], ["O", 0.111, 0.2158, 0.8584], ["Si", 0.4711, 0.8781, 0.8505], ["O", 0.7095, 0.3406, 0.5299], ["O", 0.1825, 0.5843, 0.593], ["O", 0.6021, 0.6965, 0.9848], ["B", 0.2862, 0.3231, 0.5347], ["O", 0.478, 0.7022, 0.4615], ["O", 0.7907, 0.4202, 0.8859], ["O", 0.1323, 0.3978, 0.8289], ["O", 0.1334, 0.0296, 0.7502], ["B", 0.5039, 0.1026, 0.869], ["B", 0.7572, 0.2494, 0.613], ["B", 0.1539, 0.6059, 0.6308], ["O", 0.917, 0.8721, 0.8806], ["O", 0.8579, 0.0371, 0.802], ["B", 0.7362, 0.068, 0.9376], ["O", 0.522, 0.9991, 0.748], ["O", 0.9729, 0.3294, 0.678], ["O", 0.9558, 0.3426, 0.859], ["O", 0.1208, 0.8977, 0.6669], ["O", 0.5332, 0.3449, 0.8246], ["B", 0.8115, 0.383, 0.5428], ["O", 0.7395, 0.1203, 0.7541], ["O", 0.0099, 0.1575, 0.544], ["O", 0.396, 0.496, 0.8231]]}, "structure_after_r2scan": {"lattice_angstrom": [[11.592, 0.0, 0.0], [0.0, 11.592, 0.0], [0.0, 0.0, 34.974]], "sites_fractional": [["Ge", 0.0035, 0.9747, 0.4056], ["Ge", 0.2351, 0.2554, 0.4109], ["Ge", 0.0176, 0.4945, 0.4105], ["Ge", 0.1984, 0.7154, 0.4372], ["Ge", 0.4983, 0.9911, 0.4183], ["Ge", 0.8752, 0.2746, 0.4457], ["Ge", 0.5269, 0.4846, 0.4163], ["Ge", 0.7797, 0.7781, 0.4135], ["Ge", 0.1299, 0.3773, 0.367], ["Sn", 0.3754, 0.1228, 0.3743], ["Ge", 0.1458, 0.8467, 0.3717], ["Sn", 0.365, 0.6289, 0.3816], ["Ge", 0.6444, 0.3532, 0.3731], ["Sn", 0.8642, 0.1528, 0.3795], ["Ge", 0.621, 0.8711, 0.3765], ["Sn", 0.8724, 0.6177, 0.3725], ["Ge", 0.0016, 0.2547, 0.3305], ["Ge", 0.2452, 0.9916, 0.3315], ["Ge", 0.0034, 0.7507, 0.3306], ["Ge", 0.2547, 0.5039, 0.3308], ["Ge", 0.5053, 0.2535, 0.3313], ["Ge", 0.7425, 1.0, 0.3351], ["Ge", 0.4986, 0.7475, 0.334], ["Ge", 0.7401, 0.4908, 0.3304], ["Ge", 0.125, 0.125, 0.2914], ["Ge", 0.375, 0.375, 0.2914], ["Ge", 0.125, 0.625, 0.2914], ["Ge", 0.375, 0.875, 0.2914], ["Ge", 0.625, 0.125, 0.2914], ["Ge", 0.875, 0.375, 0.2914], ["Ge", 0.625, 0.625, 0.2914], ["Ge", 0.875, 0.875, 0.2914], ["Ge", 0.0041, 0.9959, 0.2513], ["Ge", 0.2459, 0.2541, 0.2513], ["Ge", 0.0041, 0.4959, 0.2513], ["Ge", 0.2459, 0.7541, 0.2513], ["Ge", 0.5041, 0.9959, 0.2513], ["Ge", 0.7459, 0.2541, 0.2513], ["Ge", 0.5041, 0.4959, 0.2513], ["Ge", 0.7459, 0.7541, 0.2513], ["Ge", 0.125, 0.375, 0.2085], ["Sn", 0.375, 0.125, 0.2085], ["Ge", 0.125, 0.875, 0.2085], ["Sn", 0.375, 0.625, 0.2085], ["Ge", 0.625, 0.375, 0.2085], ["Sn", 0.875, 0.125, 0.2085], ["Ge", 0.625, 0.875, 0.2085], ["Sn", 0.875, 0.625, 0.2085], ["Ge", 0.0041, 0.2541, 0.1657], ["Ge", 0.2459, 0.9959, 0.1657], ["Ge", 0.0041, 0.7541, 0.1657], ["Ge", 0.2459, 0.4959, 0.1657], ["Ge", 0.5041, 0.2541, 0.1657], ["Ge", 0.7459, 0.9959, 0.1657], ["Ge", 0.5041, 0.7541, 0.1657], ["Ge", 0.7459, 0.4959, 0.1657], ["Ge", 0.125, 0.125, 0.1257], ["Ge", 0.375, 0.375, 0.1257], ["Ge", 0.125, 0.625, 0.1257], ["Ge", 0.375, 0.875, 0.1257], ["Ge", 0.625, 0.125, 0.1257], ["Ge", 0.875, 0.375, 0.1257], ["Ge", 0.625, 0.625, 0.1257], ["Ge", 0.875, 0.875, 0.1257], ["Ge", 0.0003, 0.0024, 0.0853], ["Ge", 0.2505, 0.2441, 0.0871], ["Ge", 0.0027, 0.5001, 0.0829], ["Ge", 0.239, 0.7522, 0.085], ["Ge", 0.5075, 0.9974, 0.0879], ["Ge", 0.7419, 0.2622, 0.0844], ["Ge", 0.493, 0.5072, 0.086], ["Ge", 0.7594, 0.7386, 0.0842], ["Ge", 0.1249, 0.3629, 0.0477], ["Sn", 0.3899, 0.1278, 0.0422], ["Ge", 0.1273, 0.8818, 0.0439], ["Sn", 0.3509, 0.615, 0.0388], ["Ge", 0.621, 0.3983, 0.0432], ["Sn", 0.8716, 0.1333, 0.0421], ["Ge", 0.627, 0.8676, 0.0509], ["Sn", 0.875, 0.6115, 0.0294], ["Ge", 0.0061, 0.2608, 0.0002], ["Ge", 0.288, 0.964, 0.0028], ["Ge", 0.9927, 0.7949, 0.9944], ["Ge", 0.2835, 0.4183, 0.0049], ["Ge", 0.4701, 0.3075, 0.004], ["Ge", 0.7603, 0.9667, 0.008], ["Ge", 0.4888, 0.7681, 0.0108], ["Ge", 0.6355, 0.5494, 0.9855], ["O", 0.2546, 0.205, 0.7332], ["O", 0.1507, 0.0006, 0.5544], ["B", 0.6572, 0.8506, 0.5879], ["O", 0.538, 0.7726, 0.8548], ["B", 0.0949, 0.8028, 0.9164], ["B", 0.5559, 0.7472, 0.7163], ["O", 0.0607, 0.6224, 0.8432], ["O", 0.601, 0.748, 0.7525], ["B", 0.691, 0.2867, 0.498], ["O", 0.8675, 0.8792, 0.9863], ["B", 0.1352, 0.039, 0.6572], ["O", 0.9564, 0.4036, 0.446], ["O", 0.1636, 0.8694, 0.8942], ["B", 0.9738, 0.9609, 0.7976], ["O", 0.5701, 0.4762, 0.9023], ["O", 0.4264, 0.036, 0.6952], ["O", 0.1261, 0.8656, 0.6034], ["B", 0.9172, 0.2781, 0.7005], ["B", 0.2478, 0.9325, 0.8773], ["B", 0.8979, 0.4346, 0.8784], ["B", 0.5014, 0.9517, 0.6148], ["B", 0.1576, 0.5246, 0.6959], ["O", 0.4081, 0.9172, 0.4524], ["O", 0.581, 0.554, 0.8257], ["O", 0.6791, 0.02, 0.9684], ["B", 0.5513, 0.2051, 0.9274], ["B", 0.3961, 0.2647, 0.6361], ["O", 0.7942, 0.8122, 0.7541], ["B", 0.3529, 0.5107, 0.7244], ["O", 0.4414, 0.2182, 0.4567], ["O", 0.0502, 0.698, 0.9067], ["O", 0.129, 0.1615, 0.4313], ["O", 0.2388, 0.0232, 0.9591], ["O", 0.3803, 0.2712, 0.7819], ["Si", 0.9845, 0.358, 0.6308], ["B", 0.7564, 0.7208, 0.4959], ["Si", 0.1799, 0.166, 0.8888], ["B", 0.771, 0.0424, 0.783], ["B", 0.9651, 0.2317, 0.5201], ["O", 0.4797, 0.4227, 0.4594], ["O", 0.1134, 0.3246, 0.6173], ["B", 0.1464, 0.0619, 0.7844], ["B", 0.4911, 0.9544, 0.7142], ["B", 0.4281, 0.8212, 0.4734], ["O", 0.1419, 0.1264, 0.6828], ["O", 0.522, 0.0031, 0.8703], ["B", 0.4574, 0.2639, 0.8118], ["O", 0.9372, 0.2403, 0.7381], ["O", 0.8096, 0.2244, 0.694], ["B", 0.5989, 0.3708, 0.6449], ["B", 0.909, 0.7876, 0.7604], ["O", 0.4234, 0.5013, 0.6934], ["B", 0.1127, 0.0859, 0.531], ["B", 0.1321, 0.979, 0.5921], ["O", 0.6676, 0.1818, 0.9279], ["O", 0.7015, 0.3354, 0.6295], ["B", 0.8904, 0.5391, 0.5906], ["O", 0.2423, 0.1232, 0.7954], ["O", 0.7374, 0.3149, 0.4628], ["O", 0.8239, 0.4788, 0.565], ["O", 0.643, 0.6868, 0.4979], ["O", 0.7066, 0.6427, 0.8795], ["O", 0.0524, 0.5598, 0.7075], ["B", 0.0096, 0.5959, 0.7419], ["O", 0.7137, 0.726, 0.8087], ["B", 0.2147, 0.3345, 0.5998], ["B", 0.6778, 0.0514, 0.601], ["O", 0.0777, 0.8353, 0.9543], ["O", 0.014, 0.5318, 0.7745], ["O", 0.8283, 0.7124, 0.5267], ["B", 0.8781, 0.984, 0.9039], ["O", 0.9805, 0.8533, 0.7819], ["O", 0.212, 0.3501, 0.559], ["B", 0.0228, 0.6174, 0.8802], ["O", 0.8309, 0.0652, 0.924], ["O", 0.3219, 0.3322, 0.6148], ["B", 0.1131, 0.0866, 0.4613], ["B", 0.5417, 0.1697, 0.4687], ["O", 0.6019, 0.478, 0.6617], ["O", 0.5039, 0.3021, 0.6438], ["O", 0.3982, 0.9604, 0.6327], ["O", 0.3809, 0.43, 0.9143], ["B", 0.0591, 0.3256, 0.8469], ["O", 0.4952, 0.1924, 0.8937], ["O", 0.889, 0.2714, 0.6141], ["O", 0.9372, 0.338, 0.5346], ["O", 0.1644, 0.102, 0.4961], ["O", 0.1843, 0.5295, 0.6574], ["O", 0.1258, 0.0655, 0.6189], ["O", 0.2492, 0.0513, 0.8754], ["O", 0.9536, 0.6977, 0.7408], ["B", 0.1721, 0.1283, 0.7208], ["B", 0.3348, 0.753, 0.5357], ["O", 0.5443, 0.8528, 0.5998], ["B", 0.1459, 0.0974, 0.959], ["B", 0.3973, 0.0529, 0.6581], ["O", 0.6722, 0.9969, 0.7984], ["O", 0.2376, 0.4881, 0.7215], ["B", 0.567, 0.9726, 0.7818], ["O", 0.1037, 0.1368, 0.9928], ["B", 0.5297, 0.5435, 0.6838], ["Si", 0.6305, 0.6749, 0.8421], ["O", 0.704, 0.7484, 0.5792], ["O", 0.3669, 0.3385, 0.509], ["O", 0.4914, 0.2499, 0.9571], ["B", 0.3322, 0.5444, 0.7928], ["Si", 0.1028, 0.5345, 0.8102], ["O", 0.0991, 0.1323, 0.9251], ["B", 0.4846, 0.4627, 0.9285], ["O", 0.8816, 0.6559, 0.5894], ["O", 0.8013, 0.7662, 0.4634], ["Si", 0.7025, 0.5234, 0.9038], ["O", 0.6216, 0.5894, 0.4386], ["O", 0.7435, 0.1462, 0.6015], ["O", 0.5675, 0.0515, 0.6153], ["O", 0.8755, 0.8937, 0.4059], ["O", 0.4805, 0.9209, 0.8017], ["B", 0.1433, 0.8392, 0.6412], ["O", 0.2323, 0.3782, 0.9584], ["O", 0.3952, 0.8659, 0.9855], ["O", 0.4994, 0.8423, 0.7016], ["O", 0.9583, 0.4892, 0.6179], ["O", 0.0471, 0.9905, 0.4545], ["B", 0.294, 0.358, 0.9254], ["O", 0.4778, 0.1576, 0.8277], ["O", 0.2223, 0.5838, 0.7932], ["O", 0.9348, 0.1944, 0.4846], ["O", 0.5998, 0.2136, 0.4999], ["O", 0.3912, 0.8178, 0.5105], ["O", 0.2587, 0.6588, 0.5309], ["B", 0.7026, 0.7599, 0.7717], ["B", 0.3973, 0.3328, 0.4638], ["B", 0.5814, 0.6654, 0.4653], ["O", 0.1581, 0.7287, 0.6528], ["O", 0.3374, 0.8735, 0.8602], ["O", 0.2904, 0.3525, 0.4447], ["O", 0.3307, 0.7647, 0.5754], ["B", 0.2532, 0.6733, 0.5709], ["O", 0.955, 0.5289, 0.8926], ["B", 0.4965, 0.4729, 0.8249], ["O", 0.3599, 0.1574, 0.6457], ["B", 0.8311, 0.1842, 0.7313], ["O", 0.503, 0.4817, 0.967], ["O", 0.944, 0.3441, 0.9673], ["B", 0.8046, 0.7066, 0.5647], ["O", 0.7375, 0.5404, 0.9483], ["O", 0.1047, 0.5943, 0.4356], ["O", 0.0759, 0.0098, 0.8098], ["O", 0.5854, 0.074, 0.4506], ["O", 0.565, 0.651, 0.6943], ["O", 0.3964, 0.5409, 0.7593], ["O", 0.2657, 0.2692, 0.9019], ["B", 0.2936, 0.1988, 0.7705], ["O", 0.722, 0.9505, 0.5864], ["O", 0.1041, 0.2199, 0.8547], ["Si", 0.4696, 0.8923, 0.8472], ["O", 0.7309, 0.3326, 0.5314], ["O", 0.196, 0.6101, 0.5967], ["O", 0.5916, 0.6965, 0.9808], ["B", 0.2907, 0.3462, 0.5334], ["O", 0.4846, 0.7287, 0.4571], ["O", 0.7821, 0.4265, 0.8839], ["O", 0.1215, 0.4041, 0.8262], ["O", 0.119, 0.0554, 0.7459], ["B", 0.5, 0.118, 0.8639], ["B", 0.7724, 0.2505, 0.6166], ["B", 0.1774, 0.6252, 0.6354], ["O", 0.9222, 0.9088, 0.8841], ["O", 0.8747, 0.0231, 0.7997], ["B", 0.7235, 0.088, 0.9404], ["O", 0.551, 0.9963, 0.7442], ["O", 0.9822, 0.343, 0.6774], ["O", 0.9494, 0.3479, 0.8589], ["O", 0.1449, 0.9253, 0.6682], ["O", 0.5215, 0.3579, 0.8224], ["B", 0.8317, 0.3832, 0.5429], ["O", 0.7633, 0.1144, 0.7516], ["O", 0.0283, 0.1595, 0.543], ["O", 0.3831, 0.5088, 0.8254]]}, "definitions": "The barrier for holes is the channel's valence edge less the insulator's, and that for electrons is the insulator's conduction edge less the channel's. By our own rule, the glass's valence edge passes over one filled level for every 20 anions, which in oxides usually puts it 0.2 to 0.7 eV under the highest, and with nitrogen can put it further. Its conduction edge passes over up to as many empty levels that are spread over fewer than ten atoms.", "notes_on_the_results": {"caveats": ["The channel has next to no gap in this calculation, and any that the real one has would lower the barrier for electrons."]}, "run_times": ["r²SCAN and HSE06 on the channel's crystal in our DFT code (8 atoms): 55 s on 16 vCPUs (Intel Xeon).", "melt, quench and vibrations of the glass with PET-MAD, 6 runs (130 atoms): 2,673 to 3,858 s each on 4 vCPUs (AMD EPYC).", "r²SCAN relaxation of the glass in our DFT code, 6 runs (130 atoms): 301 to 851 s each on 16 vCPUs (AMD EPYC).", "levels of the glass in our DFT code, once with HSE06 and twice with dielectric-dependent PBE0, 6 runs (130 atoms): 257 to 444 s each on 16 vCPUs (AMD EPYC).", "melt and quench of the insulator on the channel with PET-MAD, 10 runs (267 atoms): 595 to 1,509 s each on 16 vCPUs (AMD EPYC, Intel Xeon).", "r²SCAN relaxation of the stack in our DFT code, 10 runs (267 atoms): 287 to 730 s each on 16 vCPUs (AMD EPYC, Intel Xeon)."]}